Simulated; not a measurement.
{"formula": "C12H24Cl2CuN4O18Sr2", "space_group": "P-1", "property": "orbital make-up of the electronic states", "method": {"name": "r²SCAN+rVV10, with Löwdin's projections of the states", "program": "our DFT code", "known_error": "In our tests on 61 crystals, our DFT code and VASP agreed within 0.05 eV on a centre and 1 point on a share nine times in ten, but another choice of orbitals often changes a share by 10 to 60% of itself, and typically moves a centre by 0.1 eV, or by 0.3 for an early metal's d and 0.7 for a metal's p."}, "notes": ["Our DFT code projects the states on free atoms' orbitals, made orthogonal by Löwdin's method, and our own script averages over energy, so counts and shares are approximate.", "A shell's centre is the mean energy of the middle 80% of its filled states, over all its element's atoms, and its marks are the means around their 10% and 90% points. Its count includes its share of the bonds, so a formally empty shell has one too.", "What a shell has below the lowest energy that is counted, as in the 2s bands of N, O and F, is left out, so its count can be short.", "Energies are from the valence-band top, and states are counted down to −12 eV. A shell may have gaps between its marks, so its centre is a mean and needn't be a level. Weight in a distant band can pull a mark far out, and the centre too.", "The shares of the highest filled and the lowest empty state are means over any states that are degenerate with them. Those within 0.3 eV can differ, since a flatter band nearby can outweigh that state.", "The rest of the states lies in shells that aren't named, such as most elements' outer s, or in no orbital, as between the atoms. Most metals' empty p shells aren't projected on, so their neighbours' counts and shares take in part of that weight.", "The empty d shell of Sr is projected on for the shares, and not for the counts.", "The d shell of Sr is wide enough to take in part of the neighbours' states, so its weight in the filled states can be too high.", "The remaining notes are on the crystal's structure and ground state.", "r²SCAN binds monovalent Cu in oxides too weakly against divalent Cu and the metal, by about 0.1 eV for each Cu atom in our test against measurement. So it makes Cu₂O unstable against CuO and Cu, though the real one is stable. r²SCAN binds monovalent Cu in halides too weakly against divalent Cu and the metal, by 0.3 to 0.5 eV for each Cu atom in our tests against measurement. So it makes the real CuCl, CuBr and CuI unstable, and halides with less Cu too stable.", "Without a U, the gap in r²SCAN+rVV10 of a compound with moments on an open d shell can be several times too narrow.", "r²SCAN+rVV10 can choose the wrong magnetic order, or give one to a crystal that really has none."], "caution": "The crystal's structure or ground state is in some doubt; see the notes after the results.", "structure": {"cell": {"a": 6.581, "b": 7.536, "c": 13.238, "alpha": 82.24, "beta": 80.1, "gamma": 80.64}, "sites": [["Sr", "2i", 0.2632, 0.1133, 0.4014], ["Cu", "1a", 0, 0, 0], ["C", "2i", 0.0108, 0.9443, 0.2091], ["C", "2i", 0.1594, 0.1537, 0.8064], ["C", "2i", 0.2761, 0.2347, 0.6146], ["C", "2i", 0.2828, 0.245, 0.7272], ["C", "2i", 0.3397, 0.2293, 0.9245], ["C", "2i", 0.4562, 0.3271, 0.8444], ["O", "2i", 0.034, 0.9651, 0.2974], ["O", "2i", 0.1146, 0.4431, 0.1244], ["O", "2i", 0.1352, 0.4247, 0.3248], ["O", "2i", 0.1234, 0.0009, 0.1255], ["O", "2i", 0.14, 0.8147, 0.5054], ["O", "2i", 0.1618, 0.3519, 0.5655], ["O", "2i", 0.398, 0.1057, 0.577], ["O", "2i", 0.4228, 0.0985, 0.2149], ["O", "2i", 0.406, 0.6969, 0.6462], ["N", "2i", 0.1889, 0.1483, 0.9046], ["N", "2i", 0.4267, 0.3369, 0.7469], ["H", "2i", -0.0022, 0.3931, 0.1081], ["H", "2i", 0.0229, 0.5054, 0.3612], ["H", "2i", 0.1137, 0.7227, 0.4667], ["H", "2i", 0.1559, 0.5281, 0.0649], ["H", "2i", 0.1228, 0.4445, 0.2512], ["H", "2i", 0.2374, 0.7546, 0.5522], ["H", "2i", 0.3182, 0.0785, 0.175], ["H", "2i", 0.3647, 0.2221, 1.0037], ["H", "2i", 0.3182, 0.741, 0.7066], ["H", "2i", 0.4262, 0.6002, 0.1393], ["H", "2i", 0.4898, 0.8225, 0.8312], ["H", "2i", 0.5497, 0.4313, 0.3317], ["Cl", "2i", 0.2614, 0.7022, 0.9339]], "relaxed_in": "r²SCAN+rVV10", "starting_structure": "a measured one from the Crystallography Open Database"}, "values": {"filled_shells": {"Cu 3d": {"electrons_per_atom": 9.2, "centre_eV": -2.28, "lower_mark_eV": -4.5, "upper_mark_eV": -0.6}, "C 2p": {"electrons_per_atom": 2.1, "centre_eV": -5.88, "lower_mark_eV": -9.4, "upper_mark_eV": -1.8}, "O 2p": {"electrons_per_atom": 4.9, "centre_eV": -4.01, "lower_mark_eV": -7.9, "upper_mark_eV": -1.5}, "N 2p": {"electrons_per_atom": 3.3, "centre_eV": -4.85, "lower_mark_eV": -8.9, "upper_mark_eV": -1.6}, "H 1s": {"electrons_per_atom": 0.4, "centre_eV": -7.13, "lower_mark_eV": -8.5, "upper_mark_eV": -4.3}, "Cl 3p": {"electrons_per_atom": 5.7, "centre_eV": -1.61, "lower_mark_eV": -3.1, "upper_mark_eV": -0.9}}, "shares_within_0.3_eV_of_the_valence_band_top_percent": {"Cu 3d": 40, "Cl 3p": 31, "O 2p": 10, "N 2p": 9, "C 2p": 4, "H 1s": 1, "the rest": 5}, "shares_within_0.3_eV_of_the_conduction_band_bottom_percent": {"Cu 3d": 60, "O 2p": 17, "N 2p": 11, "C 2p": 3, "H 1s": 1, "the rest": 8}, "shares_of_the_highest_filled_state_percent": {"Cu 3d": 46, "Cl 3p": 39, "O 2p": 6, "N 2p": 3, "C 2p": 2, "the rest": 3}, "shares_of_the_lowest_empty_state_percent": {"Cu 3d": 61, "O 2p": 17, "N 2p": 11, "C 2p": 3, "H 1s": 1, "the rest": 8}, "other_spins_edge_below_the_valence_band_top_eV": 0.28, "other_spins_edge_above_the_conduction_band_bottom_eV": 0.57, "top_and_bottom_have_opposite_spins": false}, "ground_state": {"method": "r²SCAN+rVV10", "program": "our DFT code", "energy_above_hull_meV_per_atom": 131, "magnetic_order": "ferromagnetic", "kind_of_order_is_decided_in_this_method": false}, "notes_on_the_results": {"notes": ["The remaining notes are on the crystal's structure and ground state.", "Its volume ends 5% smaller than in the measured structure from which it began. The calculation leaves out thermal and zero-point expansion.", "The magnetic order is undecided, since the lowest states are too close to rank with confidence."]}, "run_times": {"this_property": ["Our DFT code, r²SCAN+rVV10 single point with density of states, 2 runs (63 atoms, 48 k-points, 360-point k-mesh for the density of states, spin-polarised): 6.8 to 7.6 min each on 16 vCPUs (AMD EPYC).", "Of these, the runs added for the analysis of the shells (methods run: r²SCAN+rVV10) used 2.0 vCPU-hours.", "Of these, the runs added for the analysis of the band edges (methods run: r²SCAN+rVV10) used 1.8 vCPU-hours.", "A calculation may also rest on runs that weren't added for it."]}}